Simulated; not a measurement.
{"formula": "TaNbO5", "space_group": "Cc", "property": "spin–orbit splittings at the band edges", "method": {"name": "r²SCAN with spin–orbit coupling", "program": "dft", "known_error": "In our tests on 11 semiconductors with no atom heavier than tellurium, r²SCAN's split-off energies were typically 5% under the measured ones (in Carrier and Wei, arXiv:cond-mat/0403409), while its gaps are usually too narrow, and its spin splittings have had only one test against measurement (Sakano et al., arXiv:1205.3005)."}, "notes": ["The bands, and so the gap, were made self-consistent with spin–orbit coupling, with no atom moved.", "Coordinates of k are in the reciprocal axes of the conventional cell.", "The remaining notes are on the crystal's structure and ground state.", "Another structure of this formula, one from our own calculations in space group P-1, lies 47 meV per atom below the crystal.", "In a wide-gap oxide of Ti, V, Nb, Ta, Mo or W, the gap in r²SCAN is typically 0 to 15% below the measured edge of absorption, by our tests."], "structure": {"cell": {"a": 8.301, "b": 6.425, "c": 7.726, "beta": 117.77}, "sites": [["Ta", "4a", 0, 0.0145, 0], ["Nb", "4a", 0.0032, 0.4426, 0.3179], ["O", "4a", 0.0026, 0.0965, 0.2367], ["O", "4a", 0.0305, 0.2961, 0.9322], ["O", "4a", 0.2405, 0.4505, 0.3386], ["O", "4a", 0.2679, 0.0347, 0.6163], ["O", "4a", 0.4852, 0.2049, 0.0181]], "relaxed_in": "r²SCAN", "starting_structure": "a calculated one from the Alexandria database"}, "values": {"r²SCAN_gap_without_the_coupling_eV": 3.31, "r²SCAN_gap_with_the_coupling_eV": 3.31, "valence_top_at": "Γ", "conduction_bottom_at": "near k = (0.04, 0, −0.06)", "valence_spin_splitting_meV": 0, "valence_spin_splitting_coefficient_α_eV_Å": "under 0.05", "conduction_spin_splitting_meV": 11, "conduction_spin_splitting_coefficient_α_eV_Å": 0.12}, "ground_state": {"method": "r²SCAN", "program": "dft", "energy_above_hull_meV_per_atom": 50, "magnetic_order": "none"}, "notes_on_the_results": {"notes": ["Without the coupling, neither edge is a threefold level that lies clear of the other bands, so no split-off energy is given.", "Spins at the valence edge: the band's two branches lie within 1 meV of each other. Near Γ they have no splitting that is linear in k, or one with a coefficient under 0.05 eV Å.", "Spins at the conduction edge: the band's two branches lie 11 meV apart. The edge lies 0.052 Å⁻¹ from Γ, where time reversal makes them meet, and 1.6 meV lower than the band there. Near Γ they part by 2αk, with a linear coefficient α of 0.12 eV Å along [3 0 −2], 0.08 along [0 1 0], and next to nothing at right angles to both. The spins turn the opposite way to k as k goes round the point, in Dresselhaus's pattern. Their component along any one axis makes up at most 69% of their squared length, with each direction of k weighted by its splitting squared. Rashba's pattern makes up 15% of the spins' squared length, with the same weights."]}, "run_times": {"this_property": ["r²SCAN+SOC single point with band energies (14 atoms, 60 k-points, with a search for the band edges over many further k-points): 32 s on 16 vCPUs (AMD EPYC)."]}}